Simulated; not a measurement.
{"formula": "BaPt2In3", "space_group": "C2/m", "property": "plasma frequency and Fermi velocity", "method": {"name": "r²SCAN", "program": "The DFT code and BoltzTraP2 26.3.1", "known_error": "In our tests on 28 metals, its plasma frequencies missed the measured ones by 13% in the median and were mostly too high, most of all in the magnets Fe and FeSn, at 1.7 and 2.6 times the measured."}, "notes": ["BoltzTraP2 interpolated the bands from 2632 irreducible k-points. The sums over the Fermi surface are at 300 K, without spin–orbit coupling. The plasma frequency is Drude's, unscreened. All electrons are taken to have one mean free path λ, which isn't calculated. Correlations that make electrons heavier are left out."], "structure": {"cell": {"a": 17.918, "b": 4.546, "c": 11.235, "beta": 108.95}, "sites": [["Ba", "2a", 0, 0, 0], ["Ba", "4i", 0.1593, 0, 0.7083], ["Pt", "4i", 0.1982, 0, 0.1279], ["Pt", "4i", 0.3636, 0, 0.5576], ["Pt", "4i", 0.4768, 0, 0.2234], ["In", "2d", 0, 0.5, 0.5], ["In", "4i", 0.043, 0, 0.3517], ["In", "4i", 0.2179, 0, 0.3924], ["In", "4i", 0.3289, 0, 0.0389], ["In", "4i", 0.3699, 0, 0.7997]], "relaxed_in": "r²SCAN", "starting_structure": "a calculated one from the Alexandria database"}, "values": {"plasma_frequency_eV": 3.5, "rms_fermi_velocity_1e5_m_per_s": 5.53, "resistivity_times_mean_free_path_1e-16_ohm_m2": 23.4, "lowest_plasma_frequency_eV": 2.04, "highest_plasma_frequency_eV": 4.88, "resistivity_times_mean_free_path_along_best_axis_1e-16_ohm_m2": 12.5, "resistivity_times_mean_free_path_along_worst_axis_1e-16_ohm_m2": 60.5}, "ground_state": {"method": "r²SCAN", "program": "dft", "energy_above_hull_meV_per_atom": 47, "magnetic_order": "none"}, "notes_on_the_results": {"notes": ["The plasma frequency is 4.88 eV along b, 2.95 at 10° from c and 2.04 at 10° from the normal to the bc plane, with a root mean square of 3.50. On their own k-mesh, these sums have 0.37 states per eV and atom at the Fermi level.", "The resistivity times λ is 12.5 × 10⁻¹⁶ Ω m² along b, 31.5 at 8° from c and 60.5 at 8° from the normal to the bc plane, with a harmonic mean of 23.4."]}, "run_times": {"this_property": ["r²SCAN single point with band energies, 12 runs (18 atoms, 108 k-points): from 16 s (bands at 58 k-points) to 2.2 min (bands at 878 k-points) on 16 vCPUs, summing to 11 min.", "BoltzTraP2, band interpolation and Boltzmann transport, 5 runs (18 atoms): from 4 s (10 bands, 58 irreducible k-points) to 38 s (11 bands, 2,632 irreducible k-points) on 4 vCPUs (AMD EPYC), summing to 59 s.", "Together these used 2.9 vCPU-hours."]}}